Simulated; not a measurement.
{"formula": "Li4MoBr6F", "space_group": "F-43m", "property": "effective masses", "method": {"name": "r²SCAN+U+rVV10 without spin–orbit coupling or phonons, as the bare bands' conductivity masses, averaged over each edge's carriers at 300 K", "program": "The DFT code and BoltzTraP2 26.3.1", "known_error": "We have no test on magnets, whose masses depend strongly on the functional and the U."}, "notes": ["The distance to the next band is the least at one k-point, among the states within 0.1 eV of the edge.", "The masses are averaged over magnetic domains.", "The moments are held in their order, which a real crystal may have lost at 300 K. Another order, even of nearly the same energy, can halve or double a heavy mass.", "These masses can depend strongly on the U, and with the same U two codes differed by a quarter in one of our tests. Real carriers in such a crystal may hop as small polarons, which are left out.", "The remaining notes are on the crystal's structure and ground state.", "r²SCAN+U+rVV10 can choose the wrong magnetic order, or give one to a crystal that really has none."], "caution": "The crystal's structure or ground state is in some doubt; see the notes after the results.", "structure": {"cell": {"a": 10.737}, "sites": [["Li", "16e", 0.3516, 0.3516, 0.3516], ["Mo", "4a", 0, 0, 0], ["Br", "24f", 0.2436, 0, 0], ["F", "4c", 0.25, 0.25, 0.25]], "relaxed_in": "r²SCAN+U+rVV10 (U = 2.7 eV on Mo)", "starting_structure": "a calculated one, made by putting other elements into a structure from the Materials Project or the Crystallography Open Database and relaxing it with the learned potential PET-OMat"}, "values": {"electron_mass_mₑ": 0.8, "electron_density_of_states_mass_mₑ": 0.8, "effective_density_of_conduction_states_at_300_K_per_cm3": 1.8e+19, "distance_to_the_next_conduction_band_of_its_spin_eV": 0.3, "hole_mass_mₑ": 2.5, "hole_density_of_states_mass_mₑ": 3.3, "effective_density_of_valence_states_at_300_K_per_cm3": 1.5e+20, "distance_to_the_next_valence_band_of_its_spin_eV": 0.12}, "ground_state": {"method": "r²SCAN+U+rVV10", "program": "dft", "energy_above_hull_meV_per_atom": 73, "magnetic_order": "antiferromagnetic"}, "notes_on_the_results": {"notes": ["The magnetic cell is twice as large as the crystal's primitive cell. That folds the bands, so the next band can be the same one, brought from another wavevector.", "The remaining notes are on the crystal's structure and ground state.", "The gap in r²SCAN+U+rVV10 may be too narrow, but a U on Mo or W can also open a gap in a crystal that is really a metal."]}, "run_times": {"this_property": ["r²SCAN+U+rVV10 single point with band energies, 5 runs (24 atoms, 64 k-points, spin-polarised): from 21 s (bands at 18 k-points) to 3.0 min (bands at 320 k-points) on 16 vCPUs, summing to 6.6 min.", "BoltzTraP2, band interpolation and Boltzmann transport (24 atoms, 18 bands, 160 irreducible k-points): 4 s on 4 vCPUs (AMD EPYC).", "Together these used 1.8 vCPU-hours."]}}